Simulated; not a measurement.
{"formula": "LiCa3Si2N5", "space_group": "C2/c", "property": "electric field gradients and quadrupole couplings", "method": {"name": "r²SCAN", "program": "dft", "known_error": "In our tests on 74 crystals, 83 quadrupole couplings of various elements lay typically 10% from the measured ones, and within 25% four times in five, though small ones can be far off."}, "notes": ["The gradients are for atoms at rest. Vzz is the tensor's principal value of largest size. A coupling is the size of eQVzz/h, for the isotope's tabulated quadrupole moment Q (Stone, IAEA, INDC(NDS)-0833, 2021). A site's number counts its element's sites in the structure's order.", "The remaining notes are on the crystal's structure and ground state.", "The gap in r²SCAN is typically 20 to 30% too narrow, by our tests."], "caution": "Some of these results are doubtful; see the notes after them.", "structure": {"cell": {"a": 5.144, "b": 20.377, "c": 10.343, "beta": 91.19}, "sites": [["Li", "4e", 0, 0.1274, 0.25], ["Li", "4e", 0, 0.656, 0.25], ["Ca", "8f", 0.2456, 0.2851, 0.1455], ["Ca", "8f", 0.246, 0.0899, 0.6441], ["Ca", "8f", 0.2488, 0.4811, 0.632], ["Si", "8f", 0.1902, 0.1966, 0.452], ["Si", "8f", 0.2029, 0.3952, 0.9618], ["N", "8f", 0.1265, 0.3717, 0.5771], ["N", "8f", 0.1282, 0.1763, 0.088], ["N", "8f", 0.2281, 0.2259, 0.6163], ["N", "8f", 0.2335, 0.033, 0.1223], ["N", "8f", 0.2354, 0.4021, 0.13]], "relaxed_in": "r²SCAN", "starting_structure": "a calculated one from the Materials Project"}, "values": {"sites": {"Li1": {"Vzz_1e21_V_per_m2": -0.29, "asymmetry": 0.71, "isotope": "7Li", "quadrupole_coupling_size_MHz": 0.282, "highest_NQR_line_MHz": 0.152}, "Li2": {"Vzz_1e21_V_per_m2": -0.46, "asymmetry": 0.1, "isotope": "7Li", "quadrupole_coupling_size_MHz": 0.444, "highest_NQR_line_MHz": 0.222}, "Ca1": {"Vzz_1e21_V_per_m2": -4.54, "asymmetry": 0.23, "isotope": "43Ca", "quadrupole_coupling_size_MHz": 4.48, "highest_NQR_line_MHz": 0.954}, "Ca2": {"Vzz_1e21_V_per_m2": 2.69, "asymmetry": 0.66, "isotope": "43Ca", "quadrupole_coupling_size_MHz": 2.65, "highest_NQR_line_MHz": 0.542}, "Ca3": {"Vzz_1e21_V_per_m2": -3.93, "asymmetry": 0.81, "isotope": "43Ca", "quadrupole_coupling_size_MHz": 3.88, "highest_NQR_line_MHz": 0.773}, "Si1": {"Vzz_1e21_V_per_m2": 2.82, "asymmetry": 0.41}, "Si2": {"Vzz_1e21_V_per_m2": 2.81, "asymmetry": 0.99}, "N1": {"Vzz_1e21_V_per_m2": 2.68, "asymmetry": 0.61, "Vzz_axis": "at 23° to its shortest bond (to Si)", "isotope": "14N", "quadrupole_coupling_size_MHz": 1.32, "highest_NQR_line_MHz": 1.19}, "N2": {"Vzz_1e21_V_per_m2": 2.29, "asymmetry": 0.87, "Vzz_axis": "at 27° to its shortest bond (to Si)", "isotope": "14N", "quadrupole_coupling_size_MHz": 1.13, "highest_NQR_line_MHz": 1.09}, "N3": {"Vzz_1e21_V_per_m2": 2.21, "asymmetry": 0.41, "Vzz_axis": "at 43° to its shortest bond (to Si)", "isotope": "14N", "quadrupole_coupling_size_MHz": 1.09, "highest_NQR_line_MHz": 0.932}, "N4": {"Vzz_1e21_V_per_m2": -1.4, "asymmetry": 0.4, "Vzz_axis": "at 78° to its shortest bond (to Si)", "isotope": "14N", "quadrupole_coupling_size_MHz": 0.69, "highest_NQR_line_MHz": 0.587}, "N5": {"Vzz_1e21_V_per_m2": -1.78, "asymmetry": 0.26, "Vzz_axis": "along b", "isotope": "14N", "quadrupole_coupling_size_MHz": 0.878, "highest_NQR_line_MHz": 0.717}}}, "ground_state": {"method": "r²SCAN", "program": "dft", "energy_above_hull_meV_per_atom": 0, "magnetic_order": "none"}, "notes_on_the_results": {"notes": ["By Löwdin's projections, N1's p orbital along the axis of Vzz holds 1.42 electrons, and the two across it 1.60 each on average; N2's p orbital along the axis of Vzz holds 1.42 electrons, and the two across it 1.59 each on average; N3's p orbital along the axis of Vzz holds 1.42 electrons, and the two across it 1.54 each on average. These counts move charge from anions to cations, so they compare only between sites with like neighbours, and to about 0.03 electron. In our tests an imbalance of under 0.2 electron followed the gradient poorly.", "Where the asymmetry is near 1, Vzz's sign and axis say little."]}, "run_times": {"this_property": ["r²SCAN single point with electric field gradients (44 atoms, 80 k-points): 19 s on 16 vCPUs (AMD EPYC).", "r²SCAN single point (44 atoms, 80 k-points): 29 s on 16 vCPUs (AMD EPYC).", "Together these used 13 vCPU-minutes."]}}